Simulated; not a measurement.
{"series": "Al(N(CH3)2)*, on the clean faces of conductors", "what_changes": "the face", "about": "These values are gathered from the members' own records, and the series may have further members that aren't given here. A pair of members is compared in the methods that have both. The methods disagree on it if two put it in opposite orders, each by more than any stated margin, and it's otherwise too close to tell if one is within that margin. Signs are counted likewise. A percentage is null where the mean size is within the margin. Agreement between methods doesn't show that they're right.", "quantities": [{"quantity": "the energy of Al(solid) + 2 CH4(g) + NH3(g) → Al(N(CH3)2)* + 2.5 H2(g), in eV", "methods_and_checks": ["Plane-wave PAW DFT. rev-vdW-DF2 made the structures and vibrations, from starts that learned potentials proposed, and r²SCAN+rVV10, optB88-vdW and RPBE are single points on those structures. optB88-vdW is close kin to rev-vdW-DF2, so their agreement shows little, and RPBE has no dispersion, so it binds large fragments too weakly. A star marks what is adsorbed. Each fragment is alone in its cell on a clean face, where a film that grows is crowded and rough. Energies are electronic, with no zero-point energy unless they say so. Against 9 binding energies of H, O and small molecules on Ru, Rh and Ir, derived from measurements, the mean absolute error was 0.33 eV (29% of the mean size) in rev-vdW-DF2, 0.49 (43%) in r²SCAN+rVV10, 0.33 (29%) in optB88-vdW and 0.29 (25%) in RPBE. In rev-vdW-DF2, all of them were too strong. RPBE's error is mostly that of NH₃ and two alkanes, which it binds too weakly or not at all. In rev-vdW-DF2, 7 differences between them of over 0.2 eV (0.61 on average) were 25% off, and 100% had the right sign. So rev-vdW-DF2 missed our pass mark (0.2 eV and 25%, with differences under 50% off and 85% right in sign). Trends between faces are barely tested. No measured case had a halogen, a precursor or a large ligand, or was on Mo or a compound. In all 26 whole reactions that were checked against tabulated enthalpies (of metal halides, carbonyls and RuO₄), all four methods put the way from the gaseous precursor to the film too far uphill, by a mean 1.6 to 1.9 eV a molecule (47% to 57% of the mean size). Their spread doesn't show this error, and how it's shared among the steps is unknown."], "members": [{"member": "Al₃Sc(111)", "rev-vdW-DF2": 1.15, "r²SCAN+rVV10": 1.3, "optB88-vdW": 0.99, "RPBE": 1.8}, {"member": "Al₃Ta(110)", "rev-vdW-DF2": 1.22, "r²SCAN+rVV10": 1.5, "optB88-vdW": 1.1, "RPBE": 2.28}, {"member": "Al₃Ti(110)", "rev-vdW-DF2": 0.95, "r²SCAN+rVV10": 1.19, "optB88-vdW": 0.85, "RPBE": 2.01}, {"member": "CoAl(110)", "rev-vdW-DF2": 0.0, "r²SCAN+rVV10": 0.11, "optB88-vdW": -0.14, "RPBE": 0.81}, {"member": "D0₂₃-ZrAl₃(110)", "rev-vdW-DF2": 0.86, "r²SCAN+rVV10": 1.07, "optB88-vdW": 0.75, "RPBE": 1.86}, {"member": "IrAl(110)", "rev-vdW-DF2": -0.36, "r²SCAN+rVV10": -0.32, "optB88-vdW": -0.5, "RPBE": 0.43}, {"member": "Mo(110)", "rev-vdW-DF2": 0.15, "r²SCAN+rVV10": 0.33, "optB88-vdW": 0.01, "RPBE": 1.49}, {"member": "Mo(111)", "rev-vdW-DF2": -0.79, "r²SCAN+rVV10": -0.77, "optB88-vdW": -0.88, "RPBE": 0.36}, {"member": "Mo(321)", "rev-vdW-DF2": -0.79, "r²SCAN+rVV10": -0.74, "optB88-vdW": -0.88, "RPBE": 0.44}, {"member": "NiAl(100)", "rev-vdW-DF2": 0.28, "r²SCAN+rVV10": 0.48, "optB88-vdW": 0.13, "RPBE": 1.43}, {"member": "NiAl(110)", "rev-vdW-DF2": 0.65, "r²SCAN+rVV10": 0.75, "optB88-vdW": 0.5, "RPBE": 1.42}, {"member": "Ni₂Al₃(10-11)", "rev-vdW-DF2": 0.77, "r²SCAN+rVV10": 0.98, "optB88-vdW": 0.6, "RPBE": 1.85}, {"member": "RhAl(110)", "rev-vdW-DF2": -0.05, "r²SCAN+rVV10": 0.07, "optB88-vdW": -0.2, "RPBE": 0.76}, {"member": "RuAl(100)", "rev-vdW-DF2": 1.18, "r²SCAN+rVV10": 1.63, "optB88-vdW": 1.0, "RPBE": 2.25}, {"member": "RuAl(110)", "rev-vdW-DF2": 0.02, "r²SCAN+rVV10": 0.16, "optB88-vdW": -0.12, "RPBE": 0.86}, {"member": "W(110)", "rev-vdW-DF2": 0.01, "r²SCAN+rVV10": 0.09, "optB88-vdW": -0.1, "RPBE": 1.34}, {"member": "γ-TiAl(110)", "rev-vdW-DF2": 0.71, "r²SCAN+rVV10": 0.91, "optB88-vdW": 0.59, "RPBE": 1.73}, {"member": "η₂-CuAl(001)", "rev-vdW-DF2": 0.63, "r²SCAN+rVV10": 0.88, "optB88-vdW": 0.42, "RPBE": 1.83}, {"member": "θ-CuAl₂(001)", "rev-vdW-DF2": 0.95, "r²SCAN+rVV10": 1.23, "optB88-vdW": 0.8, "RPBE": 1.97}, {"member": "θ-CuAl₂(101)", "rev-vdW-DF2": 0.82, "r²SCAN+rVV10": 0.88, "optB88-vdW": 0.74, "RPBE": 1.88}], "agreement": {"margin": 0.05, "all methods but RPBE": {"on_each_member's_sign": {"agree": 15, "disagree": 4, "too_close_to_tell": 1}, "on_each_pair's_order": {"agree": 173, "disagree": 3, "too_close_to_tell": 14}}, "all methods": {"on_each_member's_sign": {"agree": 12, "disagree": 7, "too_close_to_tell": 1}, "on_each_pair's_order": {"agree": 160, "disagree": 11, "too_close_to_tell": 19}}, "r²SCAN+rVV10 against rev-vdW-DF2": {"on_each_member's_sign": {"agree": 16, "disagree": 0, "too_close_to_tell": 4}, "on_each_pair's_order": {"agree": 175, "disagree": 0, "too_close_to_tell": 15}, "mean_difference": 0.169, "mean_absolute_difference_as_percent_of_the_mean_size": 27.3, "mean_absolute_difference_in_changes_between_members_as_percent_of_their_mean_size": 16.4}, "optB88-vdW against rev-vdW-DF2": {"on_each_member's_sign": {"agree": 15, "disagree": 0, "too_close_to_tell": 5}, "on_each_pair's_order": {"agree": 177, "disagree": 0, "too_close_to_tell": 13}, "mean_difference": -0.135, "mean_absolute_difference_as_percent_of_the_mean_size": 21.9, "mean_absolute_difference_in_changes_between_members_as_percent_of_their_mean_size": 5.3}, "RPBE against rev-vdW-DF2": {"on_each_member's_sign": {"agree": 13, "disagree": 3, "too_close_to_tell": 4}, "on_each_pair's_order": {"agree": 164, "disagree": 7, "too_close_to_tell": 19}, "mean_difference": 1.02, "mean_absolute_difference_as_percent_of_the_mean_size": 165.6, "mean_absolute_difference_in_changes_between_members_as_percent_of_their_mean_size": 30.8}}}]}